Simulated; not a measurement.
{"formula": "Rb2Ti6O13", "space_group": "C2/m", "property": "elastic stiffness", "method": {"name": "r²SCAN, from the stresses under strains of about 1% with the atoms relaxed, at 0 K", "program": "dft", "known_error": "In our tests of r²SCAN on semiconductors and insulators without moments, the bulk modulus was typically 6% from the measured one (167 crystals), and the shear modulus 4%, mostly too high (57)."}, "notes": ["The constants are the independent ones, in Voigt's notation, with x along a and y in the plane of a and b.", "The first three moduli are a polycrystal's, as Hill's means of Reuss's and Voigt's bounds, and they give the sound speeds and the Debye temperature. The hydrostatic bulk modulus is a single crystal's, in the limit of zero pressure. The minimum conductivity is Cahill's estimate of what vibrations alone would carry in the same solid fully disordered, at high temperature, and isn't the crystal's.", "An elastically stable crystal can still have unstable vibrations.", "The remaining notes are on the crystal's structure and ground state.", "In a wide-gap oxide of Ti, V, Nb, Ta, Mo or W, the gap in r²SCAN is typically 0 to 15% below the measured edge of absorption, by our tests."], "values": {"bulk_modulus_GPa": 130, "shear_modulus_GPa": 61.0, "young_modulus_GPa": 158, "poisson_ratio": 0.3, "elastically_stable": true, "elastic_constants_GPa": {"C11": 157, "C12": 100, "C13": 82.8, "C22": 269, "C23": 86.5, "C33": 255, "C44": 73.2, "C55": 44.5, "C66": 64.3, "C15": 9.7, "C25": 2.7, "C35": 19.1, "C46": 0.9}, "density_g_per_cm3": 4.05, "hydrostatic_bulk_modulus_GPa": 125, "bulk_modulus_bounds_GPa": [125, 136], "shear_modulus_bounds_GPa": [58.2, 63.8], "universal_anisotropy_index": 0.57, "bulk_over_shear_modulus": 2.13, "young_moduli_along_x_y_z_GPa": [108, 199, 201], "linear_compressibilities_along_x_y_z_per_TPa": [4.49, 1.37, 2.15], "longitudinal_sound_speed_km_per_s": 7.23, "transverse_sound_speed_km_per_s": 3.88, "mean_sound_speed_km_per_s": 4.33, "debye_temperature_K": 549, "minimum_lattice_thermal_conductivity_W_per_m_K": 1.5}, "structure": {"cell": {"a": 15.974, "b": 3.812, "c": 9.123, "beta": 100.49}, "sites": [["Rb", "4i", 0.455, 0, 0.2503], ["Ti", "4i", 0.1144, 0, 0.0953], ["Ti", "4i", 0.1742, 0, 0.4376], ["Ti", "4i", 0.234, 0, 0.78], ["O", "2a", 0, 0, 0], ["O", "4i", 0.0824, 0, 0.2896], ["O", "4i", 0.1393, 0, 0.6155], ["O", "4i", 0.1697, 0, 0.9172], ["O", "4i", 0.2383, 0, 0.2383], ["O", "4i", 0.2963, 0, 0.5718], ["O", "4i", 0.3588, 0, 0.89]], "relaxed_in": "r²SCAN", "starting_structure": "a calculated one from the Materials Project"}, "ground_state": {"method": "r²SCAN", "program": "dft", "energy_above_hull_meV_per_atom": 0, "magnetic_order": "none"}, "run_times": {"this_property": ["r²SCAN relaxation in a fixed cell for the elastic constants, 2 runs (21 atoms, 80 k-points, 7 steps): 4 s each on one H100 GPU.", "r²SCAN relaxation in a fixed cell for the elastic constants, 3 runs (21 atoms, 80 k-points): from 22 s (1 step) to 1.9 min (7 steps) on 4 vCPUs (Intel Xeon), summing to 3.4 min.", "r²SCAN relaxation in a fixed cell for the elastic constants, 4 runs (21 atoms, 80 k-points): from 11 s to 38 s (both of those: 6 steps) on 16 vCPUs, summing to 2.0 min.", "Together these used 45 vCPU-minutes and 8 s of an H100."]}}